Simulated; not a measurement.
{"formula": "Ba2YUO6", "space_group": "I4/m", "property": "Bader charges", "method": {"name": "r²SCAN+U (U = 1 eV on uranium), with Bader's analysis of the density", "program": "our DFT code", "known_error": "In our tests on over 100 crystals, our DFT code's and VASP's mean charges of an element differed by 0.01 e in the median, and by about 0.3 e at most, in perchlorates, where our DFT code's match a calculation with all the electrons."}, "notes": ["A Bader charge is not an oxidation state: in a salt it's usually smaller, and in an alloy it also counts how the atoms share the space.", "Our own script averages the atoms' charges, and gives any maximum of the density on a bond between two like atoms of a non-metal or metalloid to those atoms.", "The values leave out spin–orbit coupling.", "The remaining notes are on the crystal's structure and ground state.", "The ground state's moments on uranium are the spins alone, without the orbital moments that spin–orbit coupling brings. The real moments on uranium, and their order, may be quite different, or they may vanish.", "In our tests on UO₂, CeO₂ and CeF₃, the gap in r²SCAN+U was about 1 to 3 eV too narrow (against the measured gaps in Chen and Kaltsoyannis, J. Phys. Chem. C 126, 11426, 2022; Lukens et al., Chemical Science, 2023; and Itoh et al., Journal of Luminescence, 2009).", "With spin–orbit coupling a gap in r²SCAN+U is usually too narrow, so it needn't be nearer the real one than the gap without.", "r²SCAN+U can choose the wrong magnetic order, or give one to a crystal that really has none."], "caution": "The crystal's structure or ground state is in some doubt; see the notes after the results.", "structure": {"cell": {"a": 6.117, "c": 8.814}, "sites": [["Ba", "4d", 0, 0.5, 0.25], ["Y", "2a", 0, 0, 0], ["U", "2b", 0, 0, 0.5], ["O", "4e", 0, 0, 0.2554], ["O", "8h", 0.2042, 0.3078, 0]], "relaxed_in": "r²SCAN+U (U = 1 eV on uranium)", "starting_structure": "a calculated one from the Alexandria database"}, "values": {"mean_charges_e": {"Ba": 1.58, "Y": 2.22, "U": 2.77, "O": -1.36}, "mean_basin_volumes_Å3": {"Ba": 23.9, "Y": 12.2, "U": 14.9, "O": 15.0}}, "ground_state": {"method": "r²SCAN+U", "program": "our DFT code", "energy_above_hull_meV_per_atom": 0, "magnetic_order": "ferromagnetic", "kind_of_order_is_decided_in_this_method": false}, "notes_on_the_results": {"notes": ["The remaining notes are on the crystal's structure and ground state.", "One compound that might be among its lowest competing phases, Ba₁₇U₁₁O₄₂ (from the Materials Project, space group P-1, with 70 atoms in its primitive cell), went uncalculated, so the energy above the hull may be too low.", "Learned potentials relaxed some other structures of this formula and put them higher, and DFT didn't calculate them, so one may still be lower.", "The magnetic order is undecided, since the lowest states are too close to rank with confidence."]}, "run_times": {"this_property": ["Our DFT code, r²SCAN+U single point with Bader charges (10 atoms, 6×6×6 k-mesh, spin-polarised): 26 s on 4 vCPUs (AMD EPYC)."]}}